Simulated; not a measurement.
{"step": "RhO(acac)* → Rh(acac)* + O*", "abbreviations": {"acac": "acetylacetonate, C5H7O2"}, "face": "Rh(111)", "about": "Part of a network of reactions for the thermal atomic layer deposition of Rh on itself. The slab was cut from the crystal at rev-vdW-DF2's lattice (a = 3.811 Å), and is 6.6 Å thick, with its lowest 50% of atoms held. In rev-vdW-DF2's tests of this slab with Cl, CO and an adatom, a finer k-mesh than the energies' moved an energy of adsorption by up to 0.01 eV (0.6%), a wider cell (where the site was the same) by 0.04 eV (2.1%), and more held layers by 0.06 eV (3.0%), where the percentages are of those energies' mean size. The clean slab has no moment in rev-vdW-DF2, but r²SCAN+rVV10 has a magnetic state that is 3 meV an atom lower, which isn't used.", "method": "Plane-wave PAW DFT in our DFT code. rev-vdW-DF2 made the structures and vibrations, from starts that learned potentials proposed, and r²SCAN+rVV10, optB88-vdW and RPBE are single points on those structures. optB88-vdW is close kin to rev-vdW-DF2, so their agreement shows little, and RPBE has no dispersion, so it binds large fragments too weakly. A star marks what is adsorbed. Each fragment is alone in its cell on a clean face, where a film that grows is crowded and rough. Energies are electronic, with no zero-point energy unless they say so. The slab is Rh64, with its lowest 32 atoms held, in a cell of 1.01 nm² by 25 Å, with a dipole correction. Its k-mesh is 2×2 shifted for structures and 3×3 shifted for energies, which are extrapolated from a Gaussian smearing of 0.2 eV. Each energy had a search for lower electronic states. rev-vdW-DF2's also tested for a magnet, and the other methods have spin only where it found one. Wavenumbers are with the slab held still, so by the reduced mass the stretch of a bond to one of its atoms is too low, by up to about half where that atom is much the lighter. Reactants and products are each at their lowest found, and apart, from runs that aren't among those timed here. Atoms count as bonded within 1.22 times the sum of their covalent radii plus 0.1 Å, and hollows of different stacking aren't told apart.", "search": "The learned potential PET-MAD began 18 scans and 40 guesses with the bonds half made, and refined the lowest, which it also tried at 24 other places. Another learned potential climbed from 32 copies of the lowest tops. DFT tried 3 of the lowest paths, and a lower one may exist. Moves between sites and conformers are taken to be faster than the step. One calculator jumped between all these structures, which is the likely cause of any warning on its trajectory's energy.", "known_errors": ["Against 15 barriers of small molecules on Ru, Rh, Ir and NiAl, derived from measurements (three are those of functionals that match molecular beams, one of them RPBE), the mean absolute error was 0.41 eV (46% of the mean size) in rev-vdW-DF2, 0.50 (55%) in r²SCAN+rVV10, 0.35 (39%) in optB88-vdW and 0.16 (18%) in RPBE. On average rev-vdW-DF2 put the 7 from the gas 0.56 eV (77%) too low, the 5 splittings on the surface 0.29 eV (31%) too low and the 3 recombinations 0.28 eV (22%) too high. In rev-vdW-DF2, 29 differences between them of over 0.2 eV (0.87 on average) were 58% off, and 86% had the right sign. So rev-vdW-DF2 missed our pass mark (0.2 eV and 25%, with differences under 50% off and 85% right in sign). RPBE met it. Trends between faces are barely tested. No measured case had a halogen, a precursor or a large ligand, or was on Mo or a silicide.", "In all 26 whole reactions that were checked against tabulated enthalpies (of metal halides, carbonyls and RuO₄), all four methods put the way from the gaseous precursor to the film too far uphill, by a mean 1.6 to 1.9 eV a molecule (47% to 57% of the mean size). Their spread doesn't show this error, and how it's shared among the steps is unknown.", "A random 162 steps were searched again on PET-MAD alone, about three times as hard and from another seed. In rev-vdW-DF2 its top was over 0.1 eV lower (about 14% of a typical barrier) in 24, and that much higher in 11. Only 10 of the lower ones were converged saddles that lead to the products, and those were at most 0.5 eV lower.", "As a test of the program alone, VASP made r²SCAN+rVV10 single points on the same structures for 1099 steps of smaller fragments without spin. Its barriers differed from our DFT code's by a mean 0.004 eV (0.6% of their mean size), and by at most 0.03."], "outcome": "The top is a saddle that was converged on DFT's forces, with a negative curvature along its mode. DFT relaxations from its two sides gave the structures before and after it. Those could stop at 0.05 eV/Å, so either may be a shelf and no true minimum.", "top_above_the_reactants_eV": {"rev-vdW-DF2": 0.53, "r²SCAN+rVV10": 0.54, "optB88-vdW": 0.52, "RPBE": 0.49, "range": "0.05 eV, 10% of their mean size (0.02 eV without RPBE)"}, "reaction_energy_eV": {"rev-vdW-DF2": 0.29, "r²SCAN+rVV10": 0.33, "optB88-vdW": 0.3, "RPBE": 0.2, "range": "0.13 eV, 46% of their mean size (0.04 eV without RPBE)", "signs": "agree"}, "rates": {"about": "By transition-state theory, at kT/h over the highest in free energy of the top and the two sides, with no tunnelling, diffusion or count of equivalent paths. Where two fragments meet, a constant is per site, and is to be multiplied by both coverages. The adsorbate's atoms vibrate harmonically on a rigid slab, with imaginary modes and those under 50 cm⁻¹ raised to that, which understates the entropy of what is loosely bound.", "°C": [200, 300, 400], "forward": {"rev-vdW-DF2_zero_point_change_to_the_top_eV": -0.04, "rev-vdW-DF2_prefactor_over_the_top_at_300_°C_per_s": "1.2e+13", "log10_rate_constant_per_s": {"rev-vdW-DF2": [7.8, 8.8, 9.4], "r²SCAN+rVV10": [7.6, 8.6, 9.3], "optB88-vdW": [7.8, 8.8, 9.5], "RPBE": [8.2, 9.1, 9.7], "range": [0.6, 0.5, 0.4], "range_without_RPBE": [0.2, 0.2, 0.2]}}, "backward": {"rev-vdW-DF2_zero_point_change_to_the_top_eV": -0.02, "rev-vdW-DF2_prefactor_over_the_top_at_300_°C_per_s": "3.8e+12", "log10_rate_constant_per_s": {"rev-vdW-DF2": [10.2, 10.7, 11.0], "r²SCAN+rVV10": [10.4, 10.8, 11.1], "optB88-vdW": [10.4, 10.8, 11.1], "RPBE": [9.6, 10.2, 10.5], "range": [0.8, 0.6, 0.6], "range_without_RPBE": [0.2, 0.1, 0.1]}}}, "in_rev-vdW-DF2": {"apart": {"RhO(acac)*": "Rh to 3 Rh; C to 1 Rh; O to 2 Rh", "Rh(acac)*": "Rh to 3 Rh; C to 1 Rh", "O*": "O to 3 Rh"}, "along_the_path": {"before": {"eV_against_the_top_on_the_structures_mesh": -0.53, "parting_Rh1–O16_Å": 1.94, "bonded": "Rh to 3 Rh; C to 1 Rh; O to 2 Rh"}, "top": {"eV_against_the_top_on_the_structures_mesh": 0.0, "parting_Rh1–O16_Å": 2.59, "bonded": "Rh to 3 Rh; C to 1 Rh; O to 3 Rh"}, "after": {"eV_against_the_top_on_the_structures_mesh": -0.05, "parting_Rh1–O16_Å": 3.06, "bonded": "Rh to 3 Rh; C to 1 Rh; O to 3 Rh"}}, "at_the_top": {"bonds_to_the_slab_Å": {"Rh1–Rh(s)": [2.51, 2.57, 2.71], "C8–Rh(s)": [2.24], "O16–Rh(s)": [2.01, 2.01, 2.11]}, "own_bonds_Å": {"C2–C6": 1.5, "Rh1–O7": 2.02, "C6–O7": 1.27, "C6–C8": 1.45, "C8–C10": 1.47, "C10–C11": 1.5, "Rh1–O15": 2.1, "C10–O15": 1.26}, "bader_charge_e": -0.58, "bader_charges_e": {"Rh1": 0.56, "C2": 0.01, "C6": 0.76, "O7": -1.03, "C8": -0.11, "C10": 0.81, "C11": 0.0, "O15": -1.06, "O16": -0.8}, "work_function_eV": {"clean": 5.43, "with_it": 4.37}, "d_band_centre_of_the_bonded_atoms_when_clean_eV": -1.77, "largest_move_of_a_slab_atom_Å": 0.21, "wavenumbers_cm-1": "97i 40 57 81 95 104 128 136 149 156 179 221 238 254 277 350 382 435 459 486 559 588 659 828 892 920 974 979 990 998 1149 1207 1327 1334 1348 1390 1398 1416 1417 1442 1499 2924 2926 2987 2996 3023 3038 3049", "structure_Å": "Rh1 0.00 0.00 2.07; C2 -2.61 3.14 3.33; H3 -2.50 3.24 4.42; H4 -2.68 4.14 2.89; H5 -3.53 2.57 3.13; C6 -1.41 2.40 2.81; O7 -1.48 1.12 2.85; C8 -0.21 3.13 2.44; H9 -0.29 4.21 2.62; C10 1.04 2.56 2.94; C11 2.11 3.51 3.41; H12 2.12 4.43 2.81; H13 3.09 3.02 3.38; H14 1.89 3.79 4.46; O15 1.23 1.33 3.12; O16 1.10 -2.24 1.37; Rh(s) -0.29 -1.59 0.08; Rh(s) -1.57 0.73 0.00; Rh(s) 1.14 0.80 -0.01; Rh(s) -0.23 3.10 0.21; Rh(s) 1.12 -3.91 0.08; Rh(s) 2.49 -1.57 0.07"}}, "run_times": ["a search for a fragment's poses with the learned potential PET-MAD (80 atoms): 346 s on 16 vCPUs (AMD EPYC).", "a search for a step's saddles with the learned potential PET-MAD (80 atoms): 802 s on 16 vCPUs (AMD EPYC).", "rev-vdW-DF2 search for a saddle and its ends in our DFT code, with the learned potential PET-MAD choosing the steps (80 atoms): 681 s on 16 vCPUs (AMD EPYC).", "rev-vdW-DF2 relaxation of a slab in our DFT code (64 atoms): 27 s on 16 vCPUs (AMD EPYC).", "rev-vdW-DF2 single point on a slab in our DFT code, with a search for lower electronic states, 3 runs (64 to 80 atoms): 18 to 255 s each on 16 vCPUs (AMD EPYC).", "r²SCAN+rVV10 single point on a slab in our DFT code, with a search for lower electronic states, 2 runs (64 to 80 atoms): 101 to 130 s each on 16 vCPUs (AMD EPYC).", "optB88-vdW single point on a slab in our DFT code, with a search for lower electronic states, 2 runs (64 to 80 atoms): 40 to 56 s each on 16 vCPUs (AMD EPYC).", "RPBE single point on a slab in our DFT code, with a search for lower electronic states, 2 runs (64 to 80 atoms): 29 to 52 s each on 16 vCPUs (AMD EPYC).", "searches for saddles and their ends with a learned potential, and not DFT (80 atoms): 12 s on one shared H100.", "rev-vdW-DF2 force constants of an adsorbate by finite differences in our DFT code, 3 runs (80 atoms): 373 to 706 s each on 16 vCPUs (AMD EPYC)."]}